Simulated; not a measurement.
{"formula": "Sr3Sb2Te2S4", "space_group": "R-3m", "property": "one free layer's structure and bands, and the energy to peel it off the crystal", "method": {"name": "r²SCAN+rVV10, with HSE06 for the gap that is marked so", "program": "dft", "known_error": "In our tests its exfoliation energies lay within the wide scatter of measurements for three crystals and 35% under the one measurement for a fourth, the gaps of 11 monolayers were on average a fifth narrower than tunnelling spectra give on a substrate (which itself narrows them), and the ionisation energies of three dichalcogenides were within 0.15 eV of the usual values on a substrate, so that with the narrow gaps their affinities came out 0.4 to 0.6 eV too large, while wide-gap BN's ionisation energy was 1.5 eV too small. Those tests were all without HSE06."}, "notes": ["The layer's other figures leave out spin–orbit coupling.", "The shortest contact between the crystal's layers is Te–Te.", "The layer was relaxed with about 14 Å of vacuum between its images, keeping its symmetry, and wasn't tested for distortions or unstable vibrations. Its cell is converged to about 0.3% by its stress, with any steps made between relaxations in fixed cells.", "The space group and the ground state are the bulk crystal's, as are the sizes of the errors in the later notes, though their warnings about the method hold for the layer too.", "The remaining notes are on the crystal's structure and ground state.", "Without spin–orbit coupling, a narrow gap in r²SCAN+rVV10 of a compound of Sb, Te, Hg or Tl can be too wide as well as too narrow.", "With spin–orbit coupling a gap in r²SCAN+rVV10 is usually too narrow, so it needn't be nearer the real one than the gap without."], "caution": "Some of these results are doubtful; see the notes after them.", "values": {"exfoliation_energy_meV_per_Å2": 19.0, "exfoliation_energy_meV_per_atom": 27, "layer_band_gap_eV": 1.42, "layer_gap_is_direct": false, "layer_least_direct_gap_eV": 1.73, "layer_valence_top_at": "a point 0.3 of the way from Γ to K", "layer_conduction_bottom_at": "Γ", "layer_band_gap_hse06_eV": 1.7, "layer_band_gap_with_spin_orbit_eV": 1.17, "layer_ionisation_energy_eV": 5.53, "layer_electron_affinity_eV": 4.12, "layer_magnetic_order": "none", "layer_thickness_between_outermost_nuclei_Å": 17.27, "layer_strain_when_freed_percent": 0.0, "layer_spacing_in_the_crystal_Å": 20.45, "shortest_contact_between_layers_Å": 4.0}, "structure": {"free_layer": {"layer_group_in_its_standard_setting": "p-3m1", "cell": {"a": 4.218, "b": 4.218, "gamma": 120.0}, "columns": ["element", "x", "y", "height_Å"], "atoms": [["Sr", 0.3333, 0.6667, -3.494], ["Sr", 0.0, 0.0, 0.0], ["Sr", 0.6667, 0.3333, 3.494], ["Sb", 0.6667, 0.3333, -6.929], ["Sb", 0.3333, 0.6667, 6.929], ["Te", 0.3333, 0.6667, -8.636], ["Te", 0.6667, 0.3333, 8.636], ["S", 0.0, 0.0, -5.205], ["S", 0.6667, 0.3333, -1.747], ["S", 0.3333, 0.6667, 1.747], ["S", 0.0, 0.0, 5.205]], "relaxed_in": "r²SCAN+rVV10"}, "bulk_crystal": {"cell": {"a": 4.218, "c": 61.342}, "sites": [["Sr", "3a", 0, 0, 0], ["Sr", "6c", 0, 0, 0.2763], ["Sb", "6c", 0, 0, 0.4463], ["Te", "6c", 0, 0, 0.1925], ["S", "6c", 0, 0, 0.0849], ["S", "6c", 0, 0, 0.3618]], "relaxed_in": "r²SCAN+rVV10", "starting_structure": "a calculated one, made by putting other elements into a structure from the Materials Project or the Crystallography Open Database and relaxing it with the learned potential PET-OMat"}}, "ground_state": {"method": "r²SCAN+rVV10", "program": "dft", "energy_above_hull_meV_per_atom": 35, "magnetic_order": "none"}, "notes_on_the_results": {"notes": ["Where the edges lie is less sure than the gap, since other valleys may come close.", "In HSE06, by the DFT code, at the same positions and without spin–orbit coupling, the layer's gap is 1.70 eV, indirect by 0.34 eV. The crystal's gap in HSE06 is 1.27 eV.", "In the DFT code's r²SCAN+rVV10, the layer's gap is 1.17 eV with spin–orbit coupling and 1.42 eV without."]}, "run_times": {"this_property": ["r²SCAN+rVV10 single point, 7 runs (11 atoms): from 9 s (25 k-points, cell with vacuum) to 19 s (72 k-points) on 4 vCPUs (AMD EPYC), summing to 88 s.", "r²SCAN+rVV10 single point (11 atoms, 72 k-points): 9 s on 16 vCPUs (AMD EPYC).", "r²SCAN+rVV10 relaxation in a fixed cell, 2 runs (11 atoms, 36 k-points, cell with vacuum): 11 s (6 steps) and 12 s (5 steps) on 16 vCPUs (AMD EPYC).", "r²SCAN+rVV10 single point with band energies, 2 runs (11 atoms, 36 k-points, bands at 27 k-points, cell with vacuum): 9 to 10 s each on 16 vCPUs (AMD EPYC).", "r²SCAN+rVV10 single point with band energies, 2 runs (11 atoms, 36 k-points, bands at 14 k-points, cell with vacuum): 14 s each on 4 vCPUs (AMD EPYC).", "HSE06 single point with band energies, 2 runs (11 atoms, 49 k-points, bands at 1 k-point): 25 s and 42 s (cell with vacuum) on 16 vCPUs (AMD EPYC).", "r²SCAN+rVV10+SOC single point with band energies, 2 runs (11 atoms, 25 k-points, cell with vacuum): 15 s (with a search for the band edges over many further k-points) and 16 s (bands at 10 k-points) on 16 vCPUs (AMD EPYC).", "Together these used 47 vCPU-minutes."]}}